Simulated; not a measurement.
{"formula": "BaSc2Si3O10", "space_group": "P2_1/m", "property": "point defect", "of": {"defect": "Sc vacancy"}, "method": {"name": "r²SCAN supercell at one k-point, searched from several starting structures in PBEsol, corrected for its size, and set against HSE06's band edges", "program": "VASP 6.6.1, with our DFT code for the band edges and the permittivity, and pydefect 0.10.1 for the correction"}, "notes": ["Charges from +3 to −3 were calculated, in a supercell of 96 atoms whose images lie 9.6 Å apart. There, at one mean-value k-point, away from Γ, VASP relaxed 71 defect structures with PBEsol, and then, with r²SCAN, the best at each charge that the defect held. A relaxation stops, often at its first step in the second functional, once it is predicted to gain under 4 meV more in the first or 8 meV in the second, and that gain is counted. One that runs out of steps may have up to 50 meV left. The size correction (after Kumagai and Oba) uses a static permittivity of 9.6 to 10.5 by axis.", "Only the nearest neighbours are listed, so longer bonds may be left out.", "The remaining notes are on the crystal's structure and ground state.", "The gap in r²SCAN is typically 20 to 30% too narrow, by our tests."], "caution": "Some of these results are doubtful; see the notes after them.", "values": {"stable_charges": null, "transition_levels": null, "formation_energy_with_fermi_level_at_valence_band_top_eV": null, "formation_energy_with_fermi_level_in_mid_gap_eV": null}, "structure": {"cell": {"a": 5.281, "b": 11.948, "c": 6.602, "beta": 107.19}, "sites": [["Ba", "2e", 0.2396, 0.25, 0.4758], ["Sc", "4f", 0.1518, 0.6018, 0.1777], ["Si", "2e", 0.427, 0.25, 0.0121], ["Si", "4f", 0.3028, 0.5537, 0.7104], ["O", "2e", 0.1238, 0.25, 0.8614], ["O", "2e", 0.6539, 0.25, 0.8928], ["O", "4f", 0.102, 0.5424, 0.8577], ["O", "4f", 0.1482, 0.6116, 0.4865], ["O", "4f", 0.4566, 0.0608, 0.6989], ["O", "4f", 0.4587, 0.1424, 0.1686]], "relaxed_in": "r²SCAN", "starting_structure": "a measured one from the Crystallography Open Database"}, "ground_state": {"method": "r²SCAN", "program": "our DFT code", "energy_above_hull_meV_per_atom": 0, "magnetic_order": "none"}, "notes_on_the_results": {"notes": ["The band edges are HSE06's, by our DFT code, 6.8 eV apart. Aligned by the mean electrostatic potential, HSE06's valence-band top lies 0.78 eV below r²SCAN's, and its conduction-band bottom 0.59 eV above r²SCAN's, whose gap is 5.46 eV with the supercell's settings. Unless it is said below, a deep level stays put while those edges move, so its depth changes by that edge's shift.", "The defect's levels aren't settled, since at a charge of +1 a run didn't finish or didn't settle.", "The study goes on without counting those runs of the defect, so none of the numbers below is settled. As the Fermi level rises through the gap, the defect's charge goes from +1 to −1, then −2, then −3. (+1/−1) lies 1.80 eV above the valence-band top and 5.04 eV below the conduction-band bottom. It takes more than one electron at once (negative U), and there the charge 0 lies 0.55 eV higher. (−1/−2) lies 1.93 eV above the valence-band top and 4.91 eV below the conduction-band bottom. (−2/−3) lies 2.33 eV above the valence-band top and 4.51 eV below the conduction-band bottom.", "At a charge of −3, its 6 nearest O (at first 2.05 to 2.26 Å away) move by 0.2 to 0.4 Å outwards. At a charge of −2, with one unpaired electron and 85% of the atoms' spin on two O, its 6 nearest O (at first 2.05 to 2.26 Å away) move by up to 0.4 Å outwards. At a charge of −1, one O atom nearby moves 1.0 Å, and then has 1 O at 1.51 Å and 1 Si at 1.73 Å, while one other O atom moves 0.6 Å. At a charge of +1, one O atom nearby moves 2.1 Å, into the empty site, and then has 2 O at 1.44 to 1.49 Å.", "Formation energy, not settled: 2.17 eV with the Fermi level in mid-gap (4.56 eV at the valence-band top and −8.09 eV at the conduction-band bottom), under the conditions of growth that favour the defect most, with a chemical potential, counted from the element at 0 K, of −8.26 eV for Sc, in equilibrium with O₂ gas at 1000 K and 1 bar, solid SiO₂ from the Materials Project and solid BaSi₂O₅ from the Materials Project. Under the conditions that favour it least, it costs 5.66 eV more. Where the energy is below zero, the defect would form until it had moved the Fermi level.", "At a charge of −2 the defect can capture an electron from the conduction-band bottom, which frees 4.51 eV. Its luminescence isn't settled, since its levels aren't, so these numbers are only for information. The atoms then move, by 4.4 amu^½ Å in mass-weighted distance, and give 1.24 eV to phonons, so the emission peaks at 3.27 eV. Of that relaxation, 0.40 eV is the correction for the cell's size, mostly for the ions' polarisation beyond it. The motion and its forces are only those within the cell. By the forces that set off that motion, the phonons' mean energy is 75 meV, and so the Huang–Rhys factor is 16. That makes the band 0.72 eV wide at half its height in the cold, and 0.76 eV at 300 K. The two states' parabolas cross 2.2 eV up, which is the classical barrier to capture without light. Any error in HSE06's gap passes into these energies.", "At a charge of +1 and −1 at least one starting structure didn't settle, or rearranged the whole cell, and is left out. At a charge of −1 or above, the vacancy's holes can bond the anions around it in many ways. So further starting structures brought those anions together, or moved one towards the empty site. The most promising new structures, if any, were also relaxed in r²SCAN, and count where it finds them clearly lower. A still lower one isn't ruled out."], "on_the_method": {"known_error": "This sort of defect wasn't checked systematically, but donors' levels deeper than 0.1 eV were 0.4 eV from measured ones on average, and anion vacancies' 0.6 eV; formation energies were 0.5 eV off for Schottky and Frenkel pairs, nearly all in halides, and a like calculation of neutral oxygen vacancies was 0.8 eV off."}}, "run_times": {"this_property": ["Our DFT code, r²SCAN single point (32 atoms, 24 k-points): 22 s on 4 vCPUs (AMD EPYC).", "Our DFT code, HSE06 single point with band energies (32 atoms, 12 k-points, bands at 3 k-points): 1.8 min on 16 vCPUs (AMD EPYC).", "Our DFT code, r²SCAN single point with band energies (32 atoms, 48 k-points, bands at 4 k-points): 25 s on 16 vCPUs (AMD EPYC).", "Our DFT code, r²SCAN DFPT Γ-point phonons, permittivity and Born charges with their ground state (32 atoms, 24 k-points, further k-points of its own for the field's response): 81 s on 16 vCPUs (AMD EPYC).", "pydefect, finite-size charge corrections, 74 runs: 2 to 4 s each on 4 vCPUs, summing to 3.3 min.", "Its runs, timed or not, include those on the perfect crystal, and any on an element, but not those behind its hull of competing phases."]}}